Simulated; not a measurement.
{"formula": "CsGdSiS4", "space_group": "P2_12_12_1", "property": "infrared spectrum", "method": {"name": "r²SCAN+rVV10, from the harmonic vibrations at Γ and the Born charges, with those charges from Berry phases, and with the electronic permittivity in HSE06", "program": "dft", "known_error": "In our tests of r²SCAN on 200 measured infrared and Raman lines of 41 crystals, half of the frequencies were within 1.6% and nine in ten within 7%, soft ones worst, but no intensity was compared with a measurement; none of those tests was on a magnet."}, "notes": ["By symmetry, the optical modes are 21A, seen in Raman spectra alone; and 20B1 + 20B2 + 20B3, seen in both Raman and infrared spectra.", "Only a few kinds of bond are examined in naming a mode's motion, so it may also stretch others.", "The lines are at their harmonic, transverse frequencies. Stability away from Γ wasn't calculated. Intensities are areas, averaged over directions and for a mole of the formula as it's written. A relative one has the largest as 100, and is null where symmetry forbids the line. Brackets give the direction of the field that is absorbed. Only the main shares of the kinetic energy are given.", "The remaining notes are on the crystal's structure and ground state.", "The gap in r²SCAN+rVV10 is typically 20 to 30% too narrow, by our tests.", "r²SCAN+rVV10 can choose the wrong magnetic order, or give one to a crystal that really has none."], "caution": "Some of these results are doubtful; see the notes after them.", "structure": {"cell": {"a": 6.348, "b": 6.689, "c": 17.59}, "sites": [["Cs", "4a", -0.0025, 0.01, 0.032], ["Gd", "4a", 0.2076, 0.5178, 0.7279], ["Si", "4a", 0.2106, 0.0193, 0.3343], ["S", "4a", 0.0531, 0.515, 0.0939], ["S", "4a", 0.0682, 0.748, 0.8553], ["S", "4a", 0.1052, 0.2457, 0.8465], ["S", "4a", 0.1134, 0.0696, 0.2205]], "relaxed_in": "r²SCAN+rVV10", "starting_structure": "a measured one from the Crystallography Open Database"}, "values": {"infrared_active_lines": 60, "strongest_line_cm-1": 500, "its_intensity_km_per_mol": 405, "total_intensity_km_per_mol": 2183, "highest_polar_longitudinal_frequency_cm-1": 587, "lines": [{"frequency_cm-1": 20, "symmetry": "B1 (∥ c)", "relative_intensity": 0, "raman_active": true, "kinetic_energy": "Gd 52%, S 39%"}, {"frequency_cm-1": 25, "symmetry": "A", "relative_intensity": null, "raman_active": true, "kinetic_energy": "Gd 47%, S 33%"}, {"frequency_cm-1": 31, "symmetry": "A", "relative_intensity": null, "raman_active": true, "kinetic_energy": "Cs 99%"}, {"frequency_cm-1": 38, "symmetry": "B3 (∥ a)", "relative_intensity": 2, "raman_active": true, "kinetic_energy": "Cs 69%, Gd 18%"}, {"frequency_cm-1": 40, "symmetry": "B2 (∥ b)", "relative_intensity": 0, "raman_active": true, "kinetic_energy": "Cs 99%"}, {"frequency_cm-1": 41, "symmetry": "B1 (∥ c)", "relative_intensity": 0, "raman_active": true, "kinetic_energy": "Cs 99%"}, {"frequency_cm-1": 43, "symmetry": "B1 (∥ c)", "relative_intensity": 0, "raman_active": true, "kinetic_energy": "Cs 91%"}, {"frequency_cm-1": 50, "symmetry": "B3 (∥ a)", "relative_intensity": 0, "raman_active": true, "kinetic_energy": "Gd 49%, S 30%, Cs 15%"}, {"frequency_cm-1": 55, "symmetry": "B3 (∥ a)", "relative_intensity": 0, "raman_active": true, "kinetic_energy": "Cs 80%"}, {"frequency_cm-1": 55, "symmetry": "B2 (∥ b)", "relative_intensity": 0, "raman_active": true, "kinetic_energy": "Cs 63%, Gd 25%"}, {"frequency_cm-1": 58, "symmetry": "A", "relative_intensity": null, "raman_active": true, "kinetic_energy": "Cs 79%"}, {"frequency_cm-1": 66, "symmetry": "A", "relative_intensity": null, "raman_active": true, "kinetic_energy": "Cs 93%"}, {"frequency_cm-1": 70, "symmetry": "B3 (∥ a)", "relative_intensity": 0, "raman_active": true, "kinetic_energy": "Cs 94%"}, {"frequency_cm-1": 80, "symmetry": "B2 (∥ b)", "relative_intensity": 0, "raman_active": true, "kinetic_energy": "Cs 44%, Gd 41%"}, {"frequency_cm-1": 82, "symmetry": "A", "relative_intensity": null, "raman_active": true, "kinetic_energy": "Gd 80%, S 17%"}, {"frequency_cm-1": 84, "symmetry": "B2 (∥ b)", "relative_intensity": 0, "raman_active": true, "kinetic_energy": "Cs 49%, Gd 43%"}, {"frequency_cm-1": 86, "symmetry": "B1 (∥ c)", "relative_intensity": 8, "raman_active": true, "kinetic_energy": "Cs 62%, Gd 26%"}, {"frequency_cm-1": 88, "symmetry": "A", "relative_intensity": null, "raman_active": true, "kinetic_energy": "Gd 73%, S 21%"}, {"frequency_cm-1": 88, "symmetry": "B2 (∥ b)", "relative_intensity": 0, "raman_active": true, "kinetic_energy": "Gd 70%, S 20%"}, {"frequency_cm-1": 88, "symmetry": "B1 (∥ c)", "relative_intensity": 0, "raman_active": true, "kinetic_energy": "Gd 83%"}, {"frequency_cm-1": 88, "symmetry": "B3 (∥ a)", "relative_intensity": 1, "raman_active": true, "kinetic_energy": "Gd 86%"}, {"frequency_cm-1": 101, "symmetry": "B2 (∥ b)", "relative_intensity": 25, "raman_active": true, "kinetic_energy": "S 67%, Gd 24%", "motion": "stretches Gd–S"}, {"frequency_cm-1": 101, "symmetry": "A", "relative_intensity": null, "raman_active": true, "kinetic_energy": "S 66%, Gd 24%", "motion": "stretches Gd–S"}, {"frequency_cm-1": 126, "symmetry": "B3 (∥ a)", "relative_intensity": 0, "raman_active": true, "kinetic_energy": "S 67%, Si 21%", "motion": "shifts SiS₄ groups"}, {"frequency_cm-1": 126, "symmetry": "B1 (∥ c)", "relative_intensity": 0, "raman_active": true, "kinetic_energy": "S 67%, Si 22%", "motion": "shifts SiS₄ groups"}, {"frequency_cm-1": 135, "symmetry": "B2 (∥ b)", "relative_intensity": 4, "raman_active": true, "kinetic_energy": "S 81%"}, {"frequency_cm-1": 135, "symmetry": "A", "relative_intensity": null, "raman_active": true, "kinetic_energy": "S 82%"}, {"frequency_cm-1": 145, "symmetry": "A", "relative_intensity": null, "raman_active": true, "kinetic_energy": "S 73%, Gd 17%", "motion": "stretches Gd–S"}, {"frequency_cm-1": 146, "symmetry": "B2 (∥ b)", "relative_intensity": 0, "raman_active": true, "kinetic_energy": "S 74%, Gd 17%"}, {"frequency_cm-1": 147, "symmetry": "B1 (∥ c)", "relative_intensity": 3, "raman_active": true, "kinetic_energy": "S 64%, Gd 26%"}, {"frequency_cm-1": 147, "symmetry": "B3 (∥ a)", "relative_intensity": 18, "raman_active": true, "kinetic_energy": "S 79%, Gd 16%", "motion": "turns SiS₄ groups"}, {"frequency_cm-1": 151, "symmetry": "B1 (∥ c)", "relative_intensity": 5, "raman_active": true, "kinetic_energy": "S 70%, Gd 17%"}, {"frequency_cm-1": 151, "symmetry": "B3 (∥ a)", "relative_intensity": 34, "raman_active": true, "kinetic_energy": "S 78%, Gd 17%", "motion": "stretches Gd–S"}, {"frequency_cm-1": 153, "symmetry": "B1 (∥ c)", "relative_intensity": 3, "raman_active": true, "kinetic_energy": "S 84%", "motion": "turns SiS₄ groups"}, {"frequency_cm-1": 154, "symmetry": "A", "relative_intensity": null, "raman_active": true, "kinetic_energy": "S 72%, Si 19%"}, {"frequency_cm-1": 154, "symmetry": "B2 (∥ b)", "relative_intensity": 7, "raman_active": true, "kinetic_energy": "S 73%, Si 18%"}, {"frequency_cm-1": 156, "symmetry": "B3 (∥ a)", "relative_intensity": 6, "raman_active": true, "kinetic_energy": "S 74%", "motion": "turns SiS₄ groups"}, {"frequency_cm-1": 166, "symmetry": "B1 (∥ c)", "relative_intensity": 6, "raman_active": true, "kinetic_energy": "S 57%, Gd 28%", "motion": "stretches Gd–S"}, {"frequency_cm-1": 171, "symmetry": "B3 (∥ a)", "relative_intensity": 14, "raman_active": true, "kinetic_energy": "S 46%, Gd 30%, Si 24%"}, {"frequency_cm-1": 173, "symmetry": "A", "relative_intensity": null, "raman_active": true, "kinetic_energy": "S 72%, Gd 17%", "motion": "stretches Gd–S"}, {"frequency_cm-1": 174, "symmetry": "B2 (∥ b)", "relative_intensity": 8, "raman_active": true, "kinetic_energy": "S 71%, Gd 17%", "motion": "stretches Gd–S"}, {"frequency_cm-1": 185, "symmetry": "A", "relative_intensity": null, "raman_active": true, "kinetic_energy": "S 88%", "motion": "turns SiS₄ groups"}, {"frequency_cm-1": 186, "symmetry": "B2 (∥ b)", "relative_intensity": 5, "raman_active": true, "kinetic_energy": "S 89%", "motion": "turns SiS₄ groups"}, {"frequency_cm-1": 189, "symmetry": "B3 (∥ a)", "relative_intensity": 0, "raman_active": true, "kinetic_energy": "S 99%", "motion": "turns SiS₄ groups"}, {"frequency_cm-1": 189, "symmetry": "B1 (∥ c)", "relative_intensity": 0, "raman_active": true, "kinetic_energy": "S 99%", "motion": "turns SiS₄ groups"}, {"frequency_cm-1": 204, "symmetry": "A", "relative_intensity": null, "raman_active": true, "kinetic_energy": "S 94%", "motion": "bends SiS₄ groups"}, {"frequency_cm-1": 205, "symmetry": "B2 (∥ b)", "relative_intensity": 5, "raman_active": true, "kinetic_energy": "S 94%", "motion": "bends SiS₄ groups"}, {"frequency_cm-1": 221, "symmetry": "B1 (∥ c)", "relative_intensity": 0, "raman_active": true, "kinetic_energy": "S 96%", "motion": "bends SiS₄ groups"}, {"frequency_cm-1": 221, "symmetry": "B3 (∥ a)", "relative_intensity": 2, "raman_active": true, "kinetic_energy": "S 96%", "motion": "bends SiS₄ groups"}, {"frequency_cm-1": 227, "symmetry": "A", "relative_intensity": null, "raman_active": true, "kinetic_energy": "S 90%", "motion": "bends SiS₄ groups"}, {"frequency_cm-1": 227, "symmetry": "B2 (∥ b)", "relative_intensity": 10, "raman_active": true, "kinetic_energy": "S 90%", "motion": "bends SiS₄ groups"}, {"frequency_cm-1": 238, "symmetry": "B3 (∥ a)", "relative_intensity": 0, "raman_active": true, "kinetic_energy": "S 89%", "motion": "bends SiS₄ groups"}, {"frequency_cm-1": 239, "symmetry": "B1 (∥ c)", "relative_intensity": 0, "raman_active": true, "kinetic_energy": "S 89%", "motion": "bends SiS₄ groups"}, {"frequency_cm-1": 249, "symmetry": "A", "relative_intensity": null, "raman_active": true, "kinetic_energy": "S 93%", "motion": "bends SiS₄ groups"}, {"frequency_cm-1": 249, "symmetry": "B2 (∥ b)", "relative_intensity": 9, "raman_active": true, "kinetic_energy": "S 93%", "motion": "bends SiS₄ groups"}, {"frequency_cm-1": 261, "symmetry": "B1 (∥ c)", "relative_intensity": 8, "raman_active": true, "kinetic_energy": "S 91%", "motion": "bends SiS₄ groups"}, {"frequency_cm-1": 265, "symmetry": "B3 (∥ a)", "relative_intensity": 2, "raman_active": true, "kinetic_energy": "S 93%", "motion": "bends SiS₄ groups"}, {"frequency_cm-1": 272, "symmetry": "A", "relative_intensity": null, "raman_active": true, "kinetic_energy": "S 90%", "motion": "bends SiS₄ groups"}, {"frequency_cm-1": 273, "symmetry": "B2 (∥ b)", "relative_intensity": 7, "raman_active": true, "kinetic_energy": "S 90%", "motion": "bends SiS₄ groups"}, {"frequency_cm-1": 275, "symmetry": "B1 (∥ c)", "relative_intensity": 0, "raman_active": true, "kinetic_energy": "S 90%", "motion": "bends SiS₄ groups"}, {"frequency_cm-1": 275, "symmetry": "B3 (∥ a)", "relative_intensity": 35, "raman_active": true, "kinetic_energy": "S 89%", "motion": "bends SiS₄ groups"}, {"frequency_cm-1": 290, "symmetry": "A", "relative_intensity": null, "raman_active": true, "kinetic_energy": "S 90%", "motion": "bends SiS₄ groups"}, {"frequency_cm-1": 291, "symmetry": "B2 (∥ b)", "relative_intensity": 0, "raman_active": true, "kinetic_energy": "S 90%", "motion": "bends SiS₄ groups"}, {"frequency_cm-1": 294, "symmetry": "B1 (∥ c)", "relative_intensity": 8, "raman_active": true, "kinetic_energy": "S 88%", "motion": "bends SiS₄ groups"}, {"frequency_cm-1": 297, "symmetry": "B3 (∥ a)", "relative_intensity": 7, "raman_active": true, "kinetic_energy": "S 89%", "motion": "bends SiS₄ groups"}, {"frequency_cm-1": 405, "symmetry": "A", "relative_intensity": null, "raman_active": true, "kinetic_energy": "S 100%", "motion": "stretches Si–S symmetrically"}, {"frequency_cm-1": 405, "symmetry": "B2 (∥ b)", "relative_intensity": 0, "raman_active": true, "kinetic_energy": "S 100%", "motion": "stretches Si–S symmetrically"}, {"frequency_cm-1": 407, "symmetry": "B1 (∥ c)", "relative_intensity": 0, "raman_active": true, "kinetic_energy": "S 100%", "motion": "stretches Si–S symmetrically"}, {"frequency_cm-1": 407, "symmetry": "B3 (∥ a)", "relative_intensity": 0, "raman_active": true, "kinetic_energy": "S 100%", "motion": "stretches Si–S symmetrically"}, {"frequency_cm-1": 500, "symmetry": "A", "relative_intensity": null, "raman_active": true, "kinetic_energy": "Si 61%, S 39%", "motion": "stretches Si–S antisymmetrically"}, {"frequency_cm-1": 500, "symmetry": "B2 (∥ b)", "relative_intensity": 100, "raman_active": true, "kinetic_energy": "Si 61%, S 39%", "motion": "stretches Si–S antisymmetrically"}, {"frequency_cm-1": 503, "symmetry": "B1 (∥ c)", "relative_intensity": 4, "raman_active": true, "kinetic_energy": "Si 61%, S 39%", "motion": "stretches Si–S antisymmetrically"}, {"frequency_cm-1": 503, "symmetry": "B3 (∥ a)", "relative_intensity": 0, "raman_active": true, "kinetic_energy": "Si 61%, S 39%", "motion": "stretches Si–S antisymmetrically"}, {"frequency_cm-1": 533, "symmetry": "A", "relative_intensity": null, "raman_active": true, "kinetic_energy": "Si 63%, S 36%", "motion": "stretches Si–S antisymmetrically"}, {"frequency_cm-1": 533, "symmetry": "B2 (∥ b)", "relative_intensity": 7, "raman_active": true, "kinetic_energy": "Si 63%, S 36%", "motion": "stretches Si–S antisymmetrically"}, {"frequency_cm-1": 540, "symmetry": "B1 (∥ c)", "relative_intensity": 25, "raman_active": true, "kinetic_energy": "Si 62%, S 37%", "motion": "stretches Si–S antisymmetrically"}, {"frequency_cm-1": 544, "symmetry": "B3 (∥ a)", "relative_intensity": 86, "raman_active": true, "kinetic_energy": "Si 63%, S 36%", "motion": "stretches Si–S antisymmetrically"}, {"frequency_cm-1": 561, "symmetry": "A", "relative_intensity": null, "raman_active": true, "kinetic_energy": "Si 66%, S 34%", "motion": "stretches Si–S antisymmetrically"}, {"frequency_cm-1": 563, "symmetry": "B1 (∥ c)", "relative_intensity": 28, "raman_active": true, "kinetic_energy": "Si 66%, S 34%", "motion": "stretches Si–S antisymmetrically"}, {"frequency_cm-1": 566, "symmetry": "B2 (∥ b)", "relative_intensity": 1, "raman_active": true, "kinetic_energy": "Si 66%, S 34%", "motion": "stretches Si–S antisymmetrically"}, {"frequency_cm-1": 569, "symmetry": "B3 (∥ a)", "relative_intensity": 41, "raman_active": true, "kinetic_energy": "Si 64%, S 36%", "motion": "stretches Si–S antisymmetrically"}]}, "ground_state": {"method": "r²SCAN+rVV10", "program": "dft", "energy_above_hull_meV_per_atom": 0, "magnetic_order": "antiferromagnetic", "kind_of_order_is_decided_in_this_method": false}, "notes_on_the_results": {"notes": ["Those differ slightly, which adds to the error of any difference between the runs, and can by itself fail a check.", "The field's k-mesh was a little too coarse. So HSE06's response is corrected by half of the change that PBEsol shows from that mesh to a converged one, since HSE06's electronic permittivity changed by about that share in our tests. Uncorrected, the mean electronic permittivity is 4.20. In our tests HSE06's electronic permittivity was 5% below the measured one in MnO, and 7 to 25% below PBEsol+U's in four oxides.", "The second strongest line, at 544 cm⁻¹, is 86% as strong as the strongest, so a small error could make them change places.", "The Born charges, as means over directions and each element's atoms, are 1.44 for Cs, 3.39 for Gd, 2.36 for Si and −1.80 for S. A line's dipole needn't follow from the mean Born charges, since their principal values run from 1.16 to 1.89 for Cs, from 2.20 to 4.33 for Gd, from 1.49 to 3.07 for Si and from −2.47 to −1.12 for S.", "The remaining notes are on the crystal's structure and ground state.", "Learned potentials relaxed some other structures of this formula and put them higher, and DFT didn't calculate them, so one may still be lower.", "The magnetic order is undecided, since the lowest states are too close to rank with confidence.", "The gap depends on the order: in r²SCAN+rVV10 and on the same k-points, another state, with a net moment of 3.5 μB per formula unit, has a gap that is 0.07 eV narrower."]}, "run_times": {"this_property": ["r²SCAN+rVV10 finite-difference Γ-point phonons with their ground state (28 atoms, 12 k-points, spin-polarised): 20 min on 16 vCPUs (AMD EPYC).", "r²SCAN+rVV10 single point with Berry-phase polarisation, 43 runs (28 atoms, 32 k-points, spin-polarised): 28 to 50 s each on 16 vCPUs, summing to 29 min.", "HSE06 single point (28 atoms, 9 k-points, spin-polarised): 93 s on 16 vCPUs (AMD EPYC).", "HSE06 DFPT permittivity and Born charges with their ground state (28 atoms, 9 k-points, spin-polarised): 41 min on 32 vCPUs (AMD EPYC).", "PBEsol single point (28 atoms, 12 k-points, spin-polarised): 38 s on 4 vCPUs (AMD EPYC).", "PBEsol single point (28 atoms, 60 k-points, spin-polarised): 36 s on 16 vCPUs (AMD EPYC).", "PBEsol single point with band energies, 2 runs (28 atoms, 60 k-points, spin-polarised): 59 s (bands at 22 k-points) and 71 s (bands at 42 k-points) on 16 vCPUs (AMD EPYC).", "PBEsol DFPT permittivity and Born charges with their ground state (28 atoms, 9 k-points, spin-polarised): 3.0 min on 16 vCPUs (AMD EPYC).", "PBEsol DFPT permittivity and Born charges with their ground state (28 atoms, 24 k-points, further k-points of its own for the field's response, spin-polarised): 3.9 min on 16 vCPUs (AMD EPYC).", "Together these used 38 vCPU-hours."]}}